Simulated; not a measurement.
{"material": "amorphous Tb₀.₇La₀.₃O₁.₅ on GaN", "family": "amorphous insulators on GaN and silicon carbide", "design": {"channel": "GaN", "host": "Tb", "guest": "La", "share": 0.3, "nitrogen": 0}, "what": "one cell of amorphous Tb₀.₇La₀.₃O₁.₅", "formula": "La12Tb28O60", "method": "Quenched from the melt with the learned potential PET-MAD, which also gave the vibrations, and relaxed with its cell in r²SCAN (our DFT code). The gap with vibrations is from one snapshot, so its difference from the gap at rest is noisy. A gap is at Γ. It passes over one filled level for every 20 anions, and up to as many empty ones that are spread over fewer than ten atoms. The optical permittivity is from r²SCAN in VASP.", "check_against_measurements": {"summary": "Barriers for holes were compared with 18 photoemission values from three groups, mostly of simple oxides on GaN. A change of insulator within one group's values was 0.63 eV off, against 1.03 eV for predicting no change, but among the metal oxides alone it was hardly better than predicting no change. Barriers for electrons failed the same check (1.6 eV off, no better than no change), and oxynitrides, the interface's own dipole and the other properties are unchecked.", "properties": {"barrier for holes": {"bar": "missed, with an error in a change of 0.63 eV, where 0.5 was allowed and predicting no change gives 1.03", "least_change_taken_as_resolved": "0.65 eV"}}, "failed": {"barrier for electrons": "an error in a change of 1.63 eV, against a bar of 0.50 and 1.60 for predicting no change"}}, "known_limit": "Against 12 measured cases on GaN and SiC, ten of this method's conduction edges were within about 0.8 eV, as often high as low. MgO's was about 3 eV too low, and that of an oxide of Al and Ti 1.5 eV too high. So a change in the barrier for electrons between insulators was no better than predicting none. Where our DFT code holds a lanthanide's 4f shell in the core, it uses pslibrary's PAW files with an added f projector. That projector was set by agreement with VASP, so a repeat in VASP isn't wholly independent.", "caveats": ["The learned potential treated Tb as Y. DFT has Tb with its 4f shell in the core, so the edges leave out any 4f levels.", "By our own rule, a cell is partly crystallised if its cations' strongest Bragg peak is over half a perfect crystal's. Glassy ones have 0.15 to 0.4 of it, and some lie between.", "The hybrid's gaps of these glasses can miss those of real films by about 2 eV either way. Silica's is 9.9 eV against a measured 8.9 (Afanas'ev and Stesmans, 2000), and MgO's barriers on GaN are 2.3 eV for holes and 0.1 for electrons, against a measured 1.2 and 2.8 (Supardan and colleagues, 2019)."], "quench_ps": 14.1, "partly_crystallised": false, "density_g_cm3": 6.801, "optical_permittivity_zz": 3.812, "gap_ev": {"r2scan": 3.571, "hse06": 4.545, "dielectric_dependent_pbe0": 5.388, "dielectric_dependent_pbe0_with_vibrations": 5.21}, "cations": {"La": {"anions_around": 6.417, "median_bond_angstrom": 2.455}, "Tb": {"anions_around": 5.643, "median_bond_angstrom": 2.27}}, "largest_force_left_ev_angstrom": 0.052, "structure_from_learned_potential": {"lattice_angstrom": [[12.011, 0.0, 0.0], [0.0, 12.011, 0.0], [0.0, 0.0, 12.011]], "sites_fractional": [["Tb", 0.6196, 0.0636, 0.0439], ["Tb", 0.1689, 0.8515, 0.3233], ["O", 0.9057, 0.5662, 0.43], ["La", 0.5228, 0.0397, 0.7477], ["La", 0.6775, 0.4884, 0.3325], ["O", 0.2317, 0.2399, 0.1236], ["Tb", 0.8537, 0.3136, 0.095], ["La", 0.7197, 0.5839, 0.8496], ["O", 0.195, 0.9775, 0.1899], ["O", 0.5658, 0.6295, 0.2625], ["Tb", 0.2973, 0.893, 0.8535], ["O", 0.0169, 0.1856, 0.7483], ["Tb", 0.4621, 0.591, 0.6531], ["La", 0.47, 0.7344, 0.393], ["O", 0.5617, 0.174, 0.9168], ["O", 0.4485, 0.0784, 0.102], ["O", 0.893, 0.857, 0.5708], ["Tb", 0.0047, 0.4648, 0.3087], ["O", 0.8327, 0.6713, 0.2301], ["O", 0.5241, 0.8815, 0.2647], ["Tb", 0.2586, 0.8269, 0.5875], ["Tb", 0.5629, 0.2933, 0.5246], ["Tb", 0.8674, 0.4508, 0.5615], ["O", 0.1254, 0.9759, 0.8861], ["O", 0.7636, 0.411, 0.9602], ["O", 0.8725, 0.9815, 0.7962], ["O", 0.2357, 0.281, 0.8711], ["O", 0.4603, 0.3522, 0.8414], ["Tb", 0.0615, 0.2436, 0.5703], ["O", 0.4883, 0.1272, 0.4976], ["Tb", 0.1615, 0.6173, 0.8521], ["O", 0.1203, 0.1156, 0.4358], ["La", 0.7763, 0.8652, 0.9307], ["O", 0.8063, 0.2057, 0.826], ["La", 0.147, 0.3781, 0.0313], ["Tb", 0.3254, 0.3557, 0.7211], ["Tb", 0.9322, 0.1057, 0.9216], ["Tb", 0.4171, 0.5022, 0.9306], ["O", 0.9822, 0.9325, 0.3181], ["Tb", 0.1022, 0.8791, 0.0452], ["O", 0.9422, 0.9611, 0.0404], ["O", 0.3085, 0.9241, 0.4326], ["Tb", 0.3747, 0.9263, 0.1632], ["Tb", 0.2356, 0.6348, 0.1651], ["La", 0.3636, 0.3517, 0.2547], ["Tb", 0.8456, 0.2337, 0.3766], ["O", 0.4082, 0.3827, 0.0701], ["O", 0.9848, 0.4555, 0.1301], ["O", 0.3068, 0.5278, 0.7741], ["O", 0.2554, 0.5686, 0.9991], ["O", 0.7464, 0.6944, 0.0172], ["O", 0.2424, 0.2162, 0.6259], ["O", 0.5323, 0.3732, 0.3543], ["O", 0.7135, 0.8176, 0.3976], ["O", 0.7218, 0.9211, 0.1219], ["O", 0.7912, 0.7457, 0.7666], ["O", 0.6114, 0.9487, 0.899], ["Tb", 0.7948, 0.1016, 0.6765], ["La", 0.9379, 0.364, 0.8182], ["O", 0.3489, 0.0704, 0.8514], ["O", 0.791, 0.1416, 0.0583], ["Tb", 0.3865, 0.2141, 0.9774], ["O", 0.9588, 0.1831, 0.2304], ["O", 0.1924, 0.4805, 0.2511], ["O", 0.5987, 0.6665, 0.5582], ["O", 0.3941, 0.898, 0.698], ["Tb", 0.678, 0.7623, 0.1987], ["Tb", 0.1427, 0.1435, 0.2506], ["O", 0.815, 0.3793, 0.2613], ["O", 0.0856, 0.7325, 0.1814], ["O", 0.6651, 0.9712, 0.612], ["O", 0.1001, 0.8051, 0.4797], ["O", 0.317, 0.7567, 0.2639], ["O", 0.739, 0.0952, 0.3206], ["O", 0.0301, 0.7481, 0.9316], ["O", 0.775, 0.446, 0.722], ["O", 0.0169, 0.4043, 0.6482], ["O", 0.9942, 0.2654, 0.9846], ["La", 0.0061, 0.8498, 0.7471], ["Tb", 0.0123, 0.9835, 0.499], ["O", 0.9028, 0.136, 0.5342], ["O", 0.5351, 0.5969, 0.8291], ["O", 0.1339, 0.9795, 0.6434], ["O", 0.6334, 0.2042, 0.6772], ["Tb", 0.652, 0.3032, 0.8324], ["O", 0.4554, 0.4148, 0.6035], ["Tb", 0.8628, 0.0231, 0.195], ["La", 0.9061, 0.7555, 0.3879], ["Tb", 0.3048, 0.1024, 0.4844], ["La", 0.931, 0.6287, 0.0633], ["O", 0.7363, 0.3507, 0.4806], ["O", 0.1918, 0.77, 0.7556], ["O", 0.2921, 0.8327, 0.0245], ["O", 0.985, 0.3412, 0.4338], ["La", 0.6101, 0.9969, 0.4061], ["O", 0.0296, 0.512, 0.9061], ["O", 0.3557, 0.6819, 0.539], ["Tb", 0.7208, 0.8008, 0.6028], ["Tb", 0.1813, 0.1202, 0.7795], ["O", 0.3003, 0.199, 0.3372]]}, "structure_after_r2scan": {"lattice_angstrom": [[11.506, 0.05, -0.193], [0.05, 12.301, -0.185], [-0.193, -0.185, 12.214]], "sites_fractional": [["Tb", 0.6146, 0.0661, 0.0465], ["Tb", 0.1706, 0.864, 0.3243], ["O", 0.9112, 0.5596, 0.4341], ["La", 0.5257, 0.0457, 0.7491], ["La", 0.6832, 0.5063, 0.3505], ["O", 0.232, 0.2422, 0.1244], ["Tb", 0.8423, 0.3233, 0.0894], ["La", 0.7422, 0.5795, 0.8451], ["O", 0.1942, 0.9814, 0.1896], ["O", 0.5583, 0.6335, 0.2641], ["Tb", 0.309, 0.8961, 0.8565], ["O", 0.0003, 0.1752, 0.7194], ["Tb", 0.4599, 0.5794, 0.6469], ["La", 0.4749, 0.7451, 0.4], ["O", 0.562, 0.1795, 0.9206], ["O", 0.4388, 0.0856, 0.1017], ["O", 0.8925, 0.8459, 0.5767], ["Tb", 0.0044, 0.46, 0.307], ["O", 0.8288, 0.6611, 0.2362], ["O", 0.532, 0.8852, 0.2668], ["Tb", 0.2578, 0.8263, 0.591], ["Tb", 0.5635, 0.2997, 0.5242], ["Tb", 0.898, 0.4455, 0.5637], ["O", 0.1266, 0.9739, 0.8871], ["O", 0.7483, 0.416, 0.9598], ["O", 0.8629, 0.9879, 0.8036], ["O", 0.2073, 0.2794, 0.8626], ["O", 0.4382, 0.344, 0.8392], ["Tb", 0.0671, 0.2257, 0.5539], ["O", 0.5024, 0.1349, 0.4774], ["Tb", 0.1569, 0.6235, 0.8565], ["O", 0.1264, 0.0836, 0.4244], ["La", 0.771, 0.8639, 0.9345], ["O", 0.8083, 0.2141, 0.8328], ["La", 0.1508, 0.3866, 0.0381], ["Tb", 0.2921, 0.3588, 0.715], ["Tb", 0.9256, 0.1072, 0.9358], ["Tb", 0.4201, 0.499, 0.925], ["O", 0.9625, 0.919, 0.3202], ["Tb", 0.1056, 0.8764, 0.0427], ["O", 0.9406, 0.9621, 0.0425], ["O", 0.324, 0.9198, 0.4419], ["Tb", 0.3802, 0.9302, 0.1626], ["Tb", 0.2495, 0.6372, 0.1701], ["La", 0.3678, 0.3524, 0.2537], ["Tb", 0.8342, 0.2396, 0.3688], ["O", 0.3941, 0.387, 0.0644], ["O", 0.9809, 0.4559, 0.1291], ["O", 0.3019, 0.5307, 0.7766], ["O", 0.2575, 0.5773, 0.0005], ["O", 0.7454, 0.6961, 0.019], ["O", 0.2494, 0.1944, 0.625], ["O", 0.5368, 0.3839, 0.3597], ["O", 0.7058, 0.8077, 0.4106], ["O", 0.717, 0.9184, 0.1195], ["O", 0.7921, 0.7495, 0.7698], ["O", 0.5963, 0.9509, 0.9025], ["Tb", 0.8041, 0.1126, 0.68], ["La", 0.9626, 0.3504, 0.8142], ["O", 0.3471, 0.0733, 0.8493], ["O", 0.7901, 0.1446, 0.0597], ["Tb", 0.3765, 0.2174, 0.9721], ["O", 0.9568, 0.1835, 0.2349], ["O", 0.1985, 0.4841, 0.2457], ["O", 0.6054, 0.6499, 0.5556], ["O", 0.3999, 0.9024, 0.6992], ["Tb", 0.6733, 0.758, 0.1928], ["Tb", 0.1448, 0.1481, 0.2476], ["O", 0.8143, 0.3873, 0.2629], ["O", 0.0914, 0.7343, 0.175], ["O", 0.6658, 0.974, 0.6145], ["O", 0.1004, 0.8043, 0.4717], ["O", 0.3213, 0.7699, 0.2644], ["O", 0.728, 0.1016, 0.3045], ["O", 0.021, 0.7501, 0.9327], ["O", 0.8123, 0.4497, 0.7221], ["O", 0.0667, 0.3861, 0.6486], ["O", 0.992, 0.2687, 0.9902], ["La", 0.9995, 0.8526, 0.7539], ["Tb", 0.9996, 0.9759, 0.4985], ["O", 0.8922, 0.1317, 0.517], ["O", 0.5497, 0.5695, 0.8168], ["O", 0.123, 0.9717, 0.6452], ["O", 0.633, 0.2108, 0.6768], ["Tb", 0.6428, 0.3072, 0.8348], ["O", 0.4379, 0.4073, 0.6042], ["Tb", 0.8622, 0.022, 0.1973], ["La", 0.9057, 0.7466, 0.3962], ["Tb", 0.3159, 0.0996, 0.4795], ["La", 0.9344, 0.6304, 0.0704], ["O", 0.7456, 0.3594, 0.489], ["O", 0.1956, 0.7725, 0.7599], ["O", 0.3037, 0.8353, 0.0235], ["O", 0.9931, 0.337, 0.4311], ["La", 0.6226, 0.9978, 0.408], ["O", 0.0223, 0.5147, 0.9076], ["O", 0.3563, 0.6835, 0.538], ["Tb", 0.7139, 0.8005, 0.6087], ["Tb", 0.1733, 0.1099, 0.7722], ["O", 0.2864, 0.2211, 0.353]]}, "run_times": ["r²SCAN and HSE06 on the channel's crystal in our DFT code (4 atoms): 11 s on 16 vCPUs (Intel Xeon).", "melt, quench and vibrations of the glass with PET-MAD, 6 runs (100 atoms): 1,572 to 2,591 s each on 4 vCPUs (AMD EPYC).", "r²SCAN relaxation of the glass in our DFT code, 6 runs (100 atoms): 212 to 774 s each on 16 vCPUs (AMD EPYC, Intel Xeon).", "levels of the glass in our DFT code, once with HSE06 and twice with dielectric-dependent PBE0, 6 runs (100 atoms): 297 to 565 s each on 16 vCPUs (AMD EPYC, Intel Xeon).", "melt and quench of the insulator on the channel with PET-MAD, 10 runs (277 atoms): 703 to 4,373 s each on 16 vCPUs (AMD EPYC, Intel Xeon).", "r²SCAN relaxation of the stack in our DFT code, 10 runs (367 atoms): 585 to 1,460 s each on 16 vCPUs (AMD EPYC, Intel Xeon)."]}